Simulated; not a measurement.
{"formula": "RbBa2P5O15", "space_group": "Pc", "property": "relaxed structure and ground state", "method": {"name": "BEEF-vdW", "program": "VASP 6.6.1", "in_general": "The crystal is relaxed with density functional theory in VASP, a plane-wave PAW code, using BEEF-vdW, a nonlocal van der Waals functional that was trained on molecules, solids and surfaces, with spin. DFT starts from a learned potential's guess (PET-MAD or PET-OMat) where that lies near the starting structure, and from the starting structure too where the guess goes far. A few collinear magnetic orders are tried wherever a moment survives, and the relaxation keeps the starting symmetry unless such an order lowers it. All this is at 0 K, for perfectly ordered crystals, without zero-point energy, spin–orbit coupling or a Hubbard U. VASP gives the energies, forces and stresses, and our own optimiser moves the atoms and the cell, with the stress corrected for the finite cutoff."}, "structure": {"cell": {"a": 8.89, "b": 7.466, "c": 14.184, "beta": 128.61}, "sites": [["Rb", "2a", -0.0085, 0.1396, -0.0035], ["Ba", "2a", 0.1831, 0.3413, 0.3782], ["Ba", "2a", 0.59, 0.367, 0.2904], ["P", "2a", 0.0906, 0.3898, 0.6082], ["P", "2a", 0.3921, 0.1541, 0.9846], ["P", "2a", 0.4159, 0.1551, 0.785], ["P", "2a", 0.7635, 0.3413, 0.6206], ["P", "2a", 0.8026, 0.0515, 0.1848], ["O", "2a", 0.1934, 0.4591, 0.1971], ["O", "2a", 0.2338, 0.2227, 0.6476], ["O", "2a", 0.2946, 0.0146, 0.4766], ["O", "2a", 0.3289, 0.2111, 0.8542], ["O", "2a", 0.3639, 0.317, 0.0349], ["O", "2a", 0.429, 0.043, 0.2801], ["O", "2a", 0.5809, 0.3544, 0.4931], ["O", "2a", 0.5835, 0.2736, 0.8281], ["O", "2a", 0.6182, 0.1179, 0.053], ["O", "2a", 0.7648, 0.1612, 0.684], ["O", "2a", 0.8027, 0.1255, 0.2832], ["O", "2a", 0.8229, 0.4891, 0.7085], ["O", "2a", 0.9346, 0.2937, 0.6136], ["O", "2a", 0.9733, 0.0898, 0.1913], ["O", "2a", 0.9965, 0.4292, 0.4784]], "relaxed_in": "BEEF-vdW", "starting_structure": "a measured one from the Crystallography Open Database", "before_relaxation": {"space_group": "Pc", "cell": {"a": 8.681, "b": 7.312, "c": 13.837, "beta": 128.5}, "sites": [["Rb", "2a", 0, 0.1419, 0], ["Ba", "2a", 0.1846, 0.3415, 0.3802], ["Ba", "2a", 0.5922, 0.3731, 0.2901], ["P", "2a", 0.092, 0.395, 0.6084], ["P", "2a", 0.3895, 0.158, 0.984], ["P", "2a", 0.4145, 0.1497, 0.7819], ["P", "2a", 0.761, 0.3446, 0.6209], ["P", "2a", 0.8058, 0.0506, 0.1867], ["O", "2a", 0.1997, 0.4541, 0.1991], ["O", "2a", 0.2359, 0.2261, 0.6442], ["O", "2a", 0.291, 0.0118, 0.4781], ["O", "2a", 0.3274, 0.2117, 0.851], ["O", "2a", 0.3575, 0.3255, 0.0327], ["O", "2a", 0.4195, 0.0506, 0.2748], ["O", "2a", 0.5796, 0.3578, 0.4915], ["O", "2a", 0.5911, 0.2612, 0.8286], ["O", "2a", 0.6195, 0.1222, 0.0555], ["O", "2a", 0.7635, 0.1626, 0.6838], ["O", "2a", 0.8168, 0.1234, 0.2912], ["O", "2a", 0.8184, 0.4955, 0.7093], ["O", "2a", 0.9381, 0.2991, 0.6175], ["O", "2a", 0.9764, 0.0848, 0.1891], ["O", "2a", 0.9928, 0.4389, 0.4768]]}}, "values": {"volume_Å3_per_atom": 15.99, "density_g_per_cm3": 3.41, "formation_energy_eV_per_atom": -2.485, "band_gap_eV": 5.28, "least_direct_gap_eV": 5.29, "magnetic_order": "none"}, "measured": ["Measured at 173 K: a = 8.681 Å, b = 7.312 Å, c = 13.837 Å and β = 128.50° (Zhao et al., Journal of the American Chemical Society, 2014; COD 4121993). The relaxed volume is 7.0% larger. In the measured cell, the relaxed fractional coordinates put every atom within 0.11 Å of its measured place."], "notes_on_the_results": {"notes": ["Relaxed RbBa₂P₅O₁₅: space group Pc, 46 atoms in the primitive cell, 15.99 Å³ per atom, 3.41 g/cm³", "Neighbours: Rb has 10 O at 2.89 to 3.55 Å [2 more O at 3.81 to 3.87 Å]. Ba1 and Ba2 have 8 O at 2.66 to 3.19 Å [more O from 3.63 Å]. P1, P2, P3, P4 and P5 have 4 O at 1.49 to 1.65 Å. O1, O5 and O15 have 1 P at 1.50 to 1.51 Å, 2 Ba at 2.77 to 3.09 Å and 1 Rb at 3.23 to 3.28 Å. O2 and O10 have 2 P at 1.61 to 1.65 Å (129 to 139° apart) and 1 Rb at 3.28 to 3.55 Å. O3, O8 and O14 have 1 P at 1.49 to 1.50 Å, 1 Ba at 2.67 to 2.80 Å and 1 Rb at 2.89 to 3.10 Å. O4, O9 and O13 have 2 P at 1.60 to 1.64 Å (131 to 141° apart). O6 has 1 P at 1.49 Å, 1 Ba at 2.77 Å and 1 Rb at 3.51 Å. O7 and O12 have 1 P at 1.49 to 1.50 Å and 2 Ba at 2.82 to 3.13 Å. O11 has 1 P at 1.50 Å, 2 Ba at 2.66 and 3.19 Å and 1 Rb at 3.09 Å. The shortest Ba–P distance is 3.47 Å and Rb–P 3.67 Å.", "Formation energy: −2.485 eV per atom, from bcc Rb (space group Im-3m), bcc Ba (space group Im-3m), black P (space group Cmce; measured enthalpies usually start from red P or else from white P, which lies higher) and O₂ molecules.", "Magnetism: no moments survive from a start with parallel spins.", "Band gap (BEEF-vdW): 5.28 eV, indirect, from the zone-boundary point k = (0.5, 0.5, 0) to Γ. The least direct gap is 5.29 eV, at Γ. Here k is in the reciprocal axes of the conventional cell."]}, "run_times": {"this_calculation": ["The learned potential PET-MAD, first guess at the structure, which DFT may not use (46 atoms): 21 s on 4 vCPUs (AMD EPYC).", "VASP, BEEF-vdW single point, 2 runs (46 atoms): 6.7 min (8 k-points, spin-polarised, light settings) and 8.0 min (36 k-points) on 32 vCPUs (AMD EPYC).", "The learned potential PET-OMat, finite-difference Hessian to precondition DFT's relaxation (46 atoms): 23 s on 4 vCPUs (AMD EPYC).", "VASP, BEEF-vdW relaxation (46 atoms, 8 k-points, 6 steps): 22 min on 32 vCPUs (AMD EPYC).", "VASP, BEEF-vdW single point with band energies (46 atoms, 18 k-points, bands at 89 k-points): 66 min on 32 vCPUs (Intel Xeon).", "Together these used 55 vCPU-hours."]}}